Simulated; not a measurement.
{"formula": "Cu3Al", "space_group": "Pmmn", "property": "dilute substitutional solute", "of": {"solute": "Ir"}, "method": {"name": "r²SCAN supercell, relaxed in a fixed cell and corrected for its strain", "program": "dft", "known_error": "In pure non-magnetic metals, plain r²SCAN missed 22 measured heats of solution by 0.13 eV on average and up to 0.5, 32 changes of volume by 0.6 Å³ and up to 3.8, with transition metals' the worst, and 18 bindings with a vacancy by 0.07 eV and up to 0.2, and all three heats at saturation were 0.3 to 0.7 eV too high; no compound was checked."}, "notes": ["One atom of Ir took the place of one of Cu or Al in a supercell of 64 atoms that repeats every 9.8 Å, and the atoms were relaxed in the fixed cell. Each of three unlike sites was calculated.", "An element's sites are numbered in the order in which the structure lists them."], "values": {"replaces": "Cu", "site": ["Cu", "4e", 0.25, 0.0009, 0.6627], "heat_of_solution_from_its_element_eV": -0.67, "chemical_potential_of_the_replaced_atom_for_that_heat_from_its_element_eV": -0.07, "heat_of_solution_at_saturation_eV": 0.84, "change_of_volume_Å3_per_solute_atom": 3.4}, "structure": {"origin_choice": 2, "cell": {"a": 4.189, "b": 5.119, "c": 4.492}, "sites": [["Cu", "2a", 0.25, 0.25, 0.1661], ["Cu", "4e", 0.25, 0.0009, 0.6627], ["Al", "2b", 0.25, 0.75, 0.1632]], "relaxed_in": "r²SCAN", "starting_structure": "a calculated one from the Materials Project"}, "ground_state": {"method": "r²SCAN", "program": "dft", "energy_above_hull_meV_per_atom": 0, "magnetic_order": "none"}, "notes_on_the_results": {"notes": ["Its heat of solution on Cu2 is −0.67 eV, counted from fcc Ir (space group Fm-3m), so dissolving it gives off heat. That is for the growth of the host that favours the solute most, with a chemical potential, counted from the element at 0 K, of −0.07 eV for Cu, in equilibrium with solid Cu₉Al₄ from the Materials Project. The heat would be −0.64 eV on Cu1 and 0.41 eV on Al, in the growth that favours each. So those differences needn't be site preferences. The Ir prefers the site of Cu2 to that of Al by 1.18 eV where the host is grown poorest in Cu, and the site of Cu2 to that of Al by 1.05 eV where it is poorest in Al. At saturation the heat on Cu2 is 0.84 eV, with chemical potentials, counted from the elements at 0 K, of −1.48 eV for Ir and −0.04 eV for Cu, in equilibrium with solid Cu₁₀Al₃ (structure by analogy) and solid IrCuAl₂ from the Materials Project. That heat depends on how stable solid Cu₁₀Al₃ really is, for which only a predicted structure was used. The higher the heat at saturation, the less dissolves.", "With the Ir on Cu2, relaxing moves the nearest atoms: 8 Cu by 0.06 Å outwards on average; 4 Al by 0.03 Å inwards on average. The Ir ends 0.04 Å off the site, and as nearest neighbours has 4 Al at 2.53 to 2.56 Å and 8 Cu at 2.62 to 2.66 Å. By the cell's stress and the host's bulk modulus, each atom of Ir would swell the crystal by 3.4 Å³, or 28% of a mean atom's volume. The Ir has next to no moment.", "On Cu1 the Ir would change the volume by +3.3 Å³, and has 4 Al at 2.53 Å and 8 Cu at 2.64 Å. On Al it would change the volume by +0.8 Å³, and has 12 Cu at 2.59 Å.", "No site between the atoms was calculated. Each cell was relaxed again after the Ir had been pushed 0.3 Å off its place, so that no symmetry could hold it. That gained no more than 0.02 eV. A lower form may still have been missed. Zero-point motion and the entropy of vibrations are left out."]}, "run_times": {"this_property": ["Choice of a supercell: 3 s on 16 vCPUs (AMD EPYC).", "r²SCAN single point (8 atoms, 1,728 k-points): 33 s on 4 vCPUs (Intel Xeon 6975P-C).", "r²SCAN single point, 8 runs: from 13 s (8 atoms, 1,728 k-points) to 5.2 min (64 atoms, 6×6×6 k-mesh) on 16 vCPUs (AMD EPYC), summing to 20 min.", "r²SCAN relaxation in a fixed cell, 9 runs (64 atoms, 3×3×3 k-mesh): from 71 s (4 steps) to 2.5 min (5 steps) on 16 vCPUs (AMD EPYC), summing to 15 min.", "Together these used 9.3 vCPU-hours.", "Its runs, timed or not, include those on the perfect crystal, but not any shared ones behind its elements' energies and its competing phases."]}}